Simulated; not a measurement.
{"formula": "Na2CoMn2S6", "space_group": "C2/m", "property": "electric field gradients and quadrupole couplings", "method": {"name": "r²SCAN", "program": "dft", "known_error": "In our tests on 74 crystals, none a known magnet or with a U, 83 quadrupole couplings lay typically 10% from the measured ones, but small ones can be far off, and in four salts with nearly degenerate d orbitals Fe's Mössbauer splittings were mostly 1.6 to 3 times too large."}, "notes": ["The gradients are for atoms at rest. Vzz is the tensor's principal value of largest size. A coupling is the size of eQVzz/h, for the isotope's tabulated quadrupole moment Q (Stone, IAEA, INDC(NDS)-0833, 2021). A site's number counts its element's sites in the structure's order.", "The gradients are those of the magnetic state, whose order, uneven filling of the orbitals or slight distortion can give a site a gradient or an asymmetry that the structure's symmetry forbids. Where it makes a site's atoms differ, the largest is given. An NQR line leaves out the hyperfine field of that order, which would split it.", "The remaining notes are on the crystal's structure and ground state.", "Without a U, r²SCAN can turn an insulating sulfide or selenide with moments into a metal, as r²SCAN did GaV₄S₈ in our tests, though most such metals had no gap in HSE06 either.", "r²SCAN can give a metal moments that are too large, or that the real one lacks, and can choose the wrong order."], "caution": "Some of these results are doubtful; see the notes after them.", "values": {"sites": {"Na": {"Vzz_1e21_V_per_m2": -0.7, "asymmetry": 0.13, "Vzz_axis": "at 47° to its shortest bond (to S)", "isotope": "23Na", "quadrupole_coupling_size_MHz": 1.76, "highest_NQR_line_MHz": 0.884}, "Co": {"Vzz_1e21_V_per_m2": 0.77, "asymmetry": 0.91, "isotope": "59Co", "quadrupole_coupling_size_MHz": 7.85, "highest_NQR_line_MHz": 1.53}, "Mn": {"Vzz_1e21_V_per_m2": 0.89, "asymmetry": 0.57, "isotope": "55Mn", "quadrupole_coupling_size_MHz": 7.13, "highest_NQR_line_MHz": 2.02}, "S1": {"Vzz_1e21_V_per_m2": 2.79, "asymmetry": 0.68, "isotope": "33S", "quadrupole_coupling_size_MHz": 4.68, "highest_NQR_line_MHz": 2.51}, "S2": {"Vzz_1e21_V_per_m2": 2.33, "asymmetry": 0.97, "isotope": "33S", "quadrupole_coupling_size_MHz": 3.92, "highest_NQR_line_MHz": 2.24}}}, "structure": {"cell": {"a": 6.007, "b": 10.26, "c": 6.978, "beta": 107.71}, "sites": [["Na", "4g", 0, 0.1709, 0], ["Co", "2c", 0, 0, 0.5], ["Mn", "4h", 0, 0.3321, 0.5], ["S", "4i", 0.2523, 0, 0.3111], ["S", "8j", 0.2233, 0.1605, 0.6935]], "relaxed_in": "r²SCAN", "starting_structure": "a calculated one from the Alexandria database"}, "ground_state": {"method": "r²SCAN", "program": "dft", "energy_above_hull_meV_per_atom": 38, "magnetic_order": "ferromagnetic"}, "notes_on_the_results": {"notes": ["At Co, Mn, S1 and S2, a coarser mesh of k-points may change the gradient by up to a quarter, or by 0.04 × 10²¹ V/m² where it is small.", "Where the asymmetry is near 1, Vzz's sign and axis say little.", "The remaining notes are on the crystal's structure and ground state.", "The ground state's Fermi level lies about 0.4 eV above a gap of about 0.3 eV, with 1 electron between them for every 11 atoms."]}, "run_times": {"this_property": ["r²SCAN single point with electric field gradients, 2 runs (11 atoms, spin-polarised): 73 s (512 k-points) and 2.0 min (1,089 k-points) on 16 vCPUs (Intel Xeon)."]}}